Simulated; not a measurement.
{"formula": "Ir2FeSi", "space_group": "P4/mmm", "property": "orbital make-up of the electronic states", "method": {"name": "r²SCAN, with Löwdin's projections of the states", "program": "our DFT code", "known_error": "In our tests on 61 crystals, our DFT code and VASP agreed within 0.05 eV on a centre and 1 point on a share nine times in ten, but another choice of orbitals often changes a share by 10 to 60% of itself, and typically moves a centre by 0.1 eV, or by 0.3 for an early metal's d and 0.7 for a metal's p."}, "notes": ["Our DFT code projects the states on free atoms' orbitals, made orthogonal by Löwdin's method, and our own script averages over energy, so counts and shares are approximate.", "A shell's centre is the mean energy of the middle 80% of its filled states, over all its element's atoms, and its marks are the means around their 10% and 90% points. Its count includes its share of the bonds, so a formally empty shell has one too.", "Energies are from the Fermi level, and states are counted down to −12 eV, or −17 for Si 3p. A shell may have gaps between its marks, so its centre is a mean and needn't be a level. Weight in a distant band can pull a mark far out, and the centre too.", "Densities of states are of both spins, and are converged to about 5%, except beside narrow peaks and in dips. Those at the Fermi level are averaged over about 0.1 eV, so beside a steep edge they take in its tail.", "The rest of the states lies in shells that aren't named, such as most elements' outer s, or in no orbital, as between the atoms. Most metals' empty p shells aren't projected on, so their neighbours' counts and shares take in part of that weight.", "These states are calculated without spin–orbit coupling, which would split Ir 5d.", "The remaining notes are on the crystal's structure and ground state.", "r²SCAN puts the magnetic metals Cr, Fe and Co too low in energy beside many of their compounds, so one that has been made can seem unstable, most of all where that element is among its competing phases.", "r²SCAN can give a metal moments that are too large, or that the real one lacks, and can choose the wrong order."], "values": {"filled_shells": {"Ir 5d": {"electrons_per_atom": 8.1, "centre_eV": -3.83, "lower_mark_eV": -6.9, "upper_mark_eV": -1.3}, "Fe 3d": {"electrons_per_atom": 6.5, "centre_eV": -3.52, "lower_mark_eV": -5.4, "upper_mark_eV": -0.9}, "Si 3p": {"electrons_per_atom": 2.7, "centre_eV": -6.28, "lower_mark_eV": -10.3, "upper_mark_eV": -2.1}}, "states_at_the_fermi_level_per_eV_per_atom": 0.32, "mean_states_per_eV_per_atom_in_ranges_from_the_fermi_level": {"−1.5 to 0 eV": 0.58, "−0.3 to 0 eV": 0.37, "0 to 0.3 eV": 0.32, "0 to 1.5 eV": 0.64}, "shares_at_the_fermi_level_percent": {"Fe 3d": 47, "Ir 5d": 31, "Si 3p": 6, "the rest": 15}, "states_at_the_fermi_level_per_eV_per_atom_of_its_element": {"Ir 5d": 0.2, "Fe 3d": 0.6, "Si 3p": 0.083}}, "structure": {"cell": {"a": 2.826, "c": 6.644}, "sites": [["Ir", "2g", 0, 0, 0.2809], ["Fe", "1c", 0.5, 0.5, 0], ["Si", "1d", 0.5, 0.5, 0.5]], "relaxed_in": "r²SCAN", "starting_structure": "a calculated one from the Alexandria database"}, "ground_state": {"method": "r²SCAN", "program": "our DFT code", "energy_above_hull_meV_per_atom": 77, "magnetic_order": "antiferromagnetic"}, "notes_on_the_results": {"notes": ["Within 1.5 eV of the Fermi level the density of states, per eV and atom and averaged over about 0.1 eV, is highest (1.34) at +0.90 eV. It stays above half of that from +0.78 to +1.28 eV. Within 1.5 eV of the Fermi level it is lowest (0.32) at +0.10 eV."]}, "run_times": {"this_property": ["Our DFT code, r²SCAN single point with density of states (8 atoms, 507 k-points, 2,645-point k-mesh for the density of states, spin-polarised): 18 s on 16 vCPUs (AMD EPYC)."]}}